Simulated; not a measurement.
{"formula": "Y6AlTe2", "space_group": "P-62m", "property": "electric field gradients and quadrupole couplings", "method": {"name": "r²SCAN+rVV10", "program": "dft", "known_error": "In our tests on 74 crystals, none a known magnet or with a U, 83 quadrupole couplings lay typically 10% from the measured ones, but small ones can be far off, and in four salts with nearly degenerate d orbitals Fe's Mössbauer splittings were mostly 1.6 to 3 times too large."}, "notes": ["The gradients are for atoms at rest. Vzz is the tensor's principal value of largest size. A coupling is the size of eQVzz/h, for the isotope's tabulated quadrupole moment Q (Stone, IAEA, INDC(NDS)-0833, 2021). A site's number counts its element's sites in the structure's order.", "Spin–orbit coupling is left out, which can move the gradients at and beside Te. In our tests it moved some heavy elements' by next to nothing, and Bi's in Bi₂Se₃ by over half.", "The gradients are those of the magnetic state, whose order, uneven filling of the orbitals or slight distortion can give a site a gradient or an asymmetry that the structure's symmetry forbids. Where it makes a site's atoms differ, the largest is given. An NQR line leaves out the hyperfine field of that order, which would split it."], "caution": "Some of these results are doubtful; see the notes after them.", "structure": {"cell": {"a": 8.224, "c": 4.265}, "sites": [["Y", "3f", 0.4027, 0, 0], ["Y", "3g", 0.7528, 0, 0.5], ["Al", "1a", 0, 0, 0], ["Te", "2d", "1/3", "2/3", 0.5]], "relaxed_in": "r²SCAN+rVV10", "starting_structure": "a calculated one from the Alexandria database"}, "values": {"sites": {"Y1": {"Vzz_1e21_V_per_m2": -8.25, "asymmetry": 0.17}, "Y2": {"Vzz_1e21_V_per_m2": 5.76, "asymmetry": 0.83}, "Al": {"Vzz_1e21_V_per_m2": -2.48, "asymmetry": 0.0, "Vzz_axis": "along c", "isotope": "27Al", "quadrupole_coupling_size_MHz": 8.8, "highest_NQR_line_MHz": 2.64}, "Te": {"Vzz_1e21_V_per_m2": -3.08, "asymmetry": 0.0}}}, "ground_state": {"method": "r²SCAN+rVV10", "program": "dft", "energy_above_hull_meV_per_atom": 37, "magnetic_order": "ferromagnetic", "kind_of_order_is_decided_in_this_method": false}, "notes_on_the_results": {"notes": ["By Löwdin's projections, Al's p orbital along the axis of Vzz holds 0.90 electrons, and the two across it 0.90 each on average. These counts move charge from anions to cations, so they compare only between sites with like neighbours, and to about 0.03 electron. In our tests an imbalance of under 0.2 electron followed the gradient poorly.", "At Y1, Y2 and Te, a coarser mesh of k-points may change the gradient by up to a quarter, or by 0.04 × 10²¹ V/m² where it is small.", "Where the asymmetry is near 1, Vzz's sign and axis say little.", "The remaining notes are on the crystal's structure and ground state.", "Another structure of this formula, one built by analogy with a form of Lu₆CuTe₂, in space group Pnma, lies 37 meV per atom below the crystal.", "The magnetic order is undecided, since the lowest states are too close to rank with confidence. DFT often gives a metal weak moments that the real one lacks, so this one's may not be real."]}, "run_times": {"this_property": ["r²SCAN+rVV10 single point with electric field gradients, 2 runs (9 atoms, spin-polarised): 68 s (960 k-points) and 1.9 min (1,900 k-points) on 16 vCPUs (Intel Xeon).", "r²SCAN+rVV10 single point (9 atoms, 432 k-points, spin-polarised): 60 s on 16 vCPUs (Intel Xeon).", "Together these used 65 vCPU-minutes."]}}